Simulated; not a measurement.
{"formula": "ThSi", "space_group": "Pnma", "property": "electron–phonon coupling and superconductivity", "method": {"name": "Harmonic phonons and their coupling to the electrons by linear response in r²SCAN, without spin–orbit coupling, and then the isotropic Eliashberg equations, with an assumed μ* of 0.13, the conventional value (arXiv:cond-mat/9604124), which we take at the phonons' root mean square energy", "program": "dft", "known_error": "In our tests on 39 superconductors it gave 0.3 to 5.5 times the measured transition temperature, and typically 1.3 times, on 20 its λ was typically 1.5 times the value inferred from experiment, and a few metals that hardly superconduct, or don't, got transitions of up to 12 K."}, "notes": ["The mesh of phonons stands for a supercell 11 Å wide. The electrons' smearing of 0.4 eV, with which the phonons were calculated, can hide a weak charge-density wave. For the sums over the Fermi surface, the phonons and their coupling were interpolated onto a much denser mesh.", "Spin–orbit coupling is left out, which may matter with Th.", "Our own script gets the gap at 0 K, which is Δ and not 2Δ, from the isotropic transition by Mitrović's fit, the coherence length from that gap, and the penetration depth from λ and the plasma energy, as means over directions for a crystal without defects."], "caution": "Some of these results are doubtful; see the notes after them.", "structure": {"cell": {"a": 7.99, "b": 4.127, "c": 5.917}, "sites": [["Th", "4c", 0.18, 0.25, 0.1236], ["Si", "4c", 0.0379, 0.25, 0.6262]], "relaxed_in": "r²SCAN", "starting_structure": "a measured one from the Crystallography Open Database"}, "values": {"electron_phonon_coupling_lambda": 0.48, "lambda_by_the_element_that_moves": {"Th": 0.26, "Si": 0.22}, "three_lowest_branches_share_of_lambda_percent": 26, "most_strongly_coupled_share_of_the_zone_that_gives_half_of_lambda_percent": 25, "superconducting_temperature_K": 0.78, "superconducting_temperature_at_other_mu_star_K": {"0.10": 1.4, "0.16": 0.37}, "superconducting_temperature_anisotropic_K": 1.3, "superconducting_temperature_by_mcmillans_formula_K": 0.99, "superconducting_temperature_by_allen_and_dynes_formula_K": 1.0, "superconducting_gap_meV": 0.12, "gap_spread_percent": 120, "london_penetration_depth_nm": 85, "coherence_length_nm": 450, "sommerfeld_coefficient_with_phonon_enhancement_mJ_per_K2_per_mol_of_formula_units": 3.6, "states_of_both_spins_at_fermi_level_per_eV_per_atom": 0.52, "plasma_energy_eV": 2.8, "root_mean_square_fermi_speed_1e6_m_per_s": 0.38, "coupling_weighted_logarithmic_mean_phonon_energy_meV": 14, "coupling_weighted_root_mean_square_phonon_energy_meV": 20, "lambda_times_mean_square_phonon_energy_meV2": 190, "phonon_energy_below_which_half_of_lambda_lies_meV": 12, "highest_phonon_energy_meV": 35}, "ground_state": {"method": "r²SCAN", "program": "dft", "energy_above_hull_meV_per_atom": 0, "magnetic_order": "none"}, "notes_on_the_results": {"notes": ["The density of states is averaged over much less than 0.1 eV, and a mean over that range differs from it.", "The anisotropic transition temperature is from equations that let the gap vary over the Fermi surface, and follow the density of states away from the Fermi level. At a quarter of that temperature, the middle 90% of the states at the Fermi level have gaps of 0.06 to 0.25 meV, a spread of 121% of their mean.", "With an eighth of the points on the mesh for the Fermi surface, λ comes out 2% lower, and the transition within 0.1 K. The full mesh's density of states is within 3% of the converged one. The phonons' own mesh wasn't refined. At q = (0.5, 0, 0), q = (0.5, 0, 0.5), q = (0.5, 0.5, 0) and q = (0.5, 0.5, 0.5) in the reciprocal axes of the cell that is given, where a distortion would double the primitive cell, the phonons are merely interpolated, so an instability there could be missed.", "The remaining notes are on the crystal's structure and ground state.", "Only estimates put some other structures of this formula higher, so one may still be lower. They rest partly on a stored DFT result in the DFT code's r²SCAN, and partly on a structure that a learned potential relaxed, and DFT didn't."]}, "run_times": {"this_property": ["r²SCAN single point, 2 runs (8 atoms): 7 s (48 k-points) and 26 s (480 k-points) on 4 vCPUs (Intel Xeon).", "r²SCAN relaxation (8 atoms, 200 k-points, 4 steps): 5 s on 16 vCPUs (AMD EPYC).", "r²SCAN DFPT electron–phonon coupling with its ground state, Boltzmann resistivity and Eliashberg equations (8 atoms, 216 k-points, 8-point q-mesh, 4,096-point fine k- and q-mesh): 20 min on 60 vCPUs (AMD EPYC).", "Together these used 20 vCPU-hours."]}}